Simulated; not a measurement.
{"material": "amorphous SiO₂/largely crystalline HfO₂ with an oxide layer of 75% P and 25% Al", "family": "dipole layers between amorphous silica and largely crystalline hafnia", "design": {"dopant": "P", "codopant": "Al", "share": 25}, "added_cations_1e14_per_cm2": {"Al": 1.81, "P": 5.44}, "method": "Learned potentials made this structure. NEP89 quenched the two films, and PET-MAD relaxed them, and then, with every mass set to 25 u, melted the middle of the stack at 5000 K, held it at 3200 K for 4.5 ps, cooled it to 1400 K in 9 ps and then to 100 K, and relaxed it. r²SCAN at 500 eV (PAW, Γ point, dipole correction) then relaxed it for up to 12 steps, towards 0.12 eV/Å. Atoms tagged 0 stayed where the potentials put them, and those tagged 2 moved as one body. The undoped stacks' and crystalline oxides' values were calculated beforehand in the DFT code, with the same PAW files. A threshold shift is the vacuum step of a blank, which is the same stack with a layer of HfO₂, less this stack's. In trials with P alone, no chain of bonds joined the silica to the hafnia in 3 of 16 cells. The shift of such a cell is that of two separate faces with the oxide between them, and not of a bonded gate stack.", "check_against_measurements": "This method missed its check: for six elements, differences between mean shifts were 0.32 V off, where 0.25 was allowed and predicting no change gives 0.44. That supports a large change's direction, and not its size. The other quantities are unchecked. Measured with Al alone, in other stacks: +40 mV for each 10¹⁴/cm² (Suarez-Segovia et al., IEEE Electron Device Letters), and +0.12 V for 0.56 nm of its oxide (Zheng et al., IEEE Transactions on Electron Devices, 2022). No measured shift was compared for P.", "limits": "There is no silicon channel, gate metal or fixed charge, and the layer was put at the interface by hand. The potentials have no explicit long-range electrostatics. PET-MAD's energies favour large dipoles more than r²SCAN's do, so it probably exaggerates differences between layers. The slab's free faces can set its gap. The melt's height is fixed by an assumed volume for each oxide, which the added thickness mostly repeats.", "note": "This is one small glass. Its step scatters from glass to glass by 0.6 to 1.2 V, depending on the layer, so only the mean of many is a prediction. A state's shares are as the DFT code divides it among the atoms, and another division would give other shares.", "zero_of_the_shifts": "The blank only adds HfO₂ to HfO₂, which should shift nothing, yet its vacuum step lies 0.26 ± 0.05 V from that of the stack with no layer, for an unknown cause. So the zero of these shifts is unsure by about that much, and those from the blank were mostly more negative than the measured ones.", "threshold_shift_of_all_cells_V": {"mean": -0.291, "standard_error": 0.093, "cells": 126, "mean_from_the_stack_with_no_layer": -0.027}, "r2SCAN": {"vacuum_step_hafnia_less_silica_eV": -4.373, "slab_gap_eV": 1.667, "highest_filled_state_shares": {"O": 0.95, "Si": 0.04, "Hf": 0.0, "P": 0.0, "Al": 0.01}, "lowest_empty_state_shares": {"O": 0.44, "Si": 0.0, "Hf": 0.56, "P": 0.0, "Al": 0.0}, "threshold_shift_V": 3.097, "largest_force_left_eV_per_angstrom": 0.105, "dopants": {"Al": {"effective_coordination_number": 3.94, "oxygen_bond_angstrom": 1.762, "share_of_its_oxygens_on_Si": 0.38, "share_of_its_oxygens_on_Hf": 0.38}, "P": {"effective_coordination_number": 3.88, "oxygen_bond_angstrom": 1.535, "share_of_its_oxygens_on_Si": 0.09, "share_of_its_oxygens_on_Hf": 0.64}}, "Si_O_Si_bridges": 45, "oxygens_on_one_Si": 6, "O_O_bonds": 0}, "structure_from_the_learned_potentials": {"cell_angstrom": [10.5, 10.5, 30.0], "elements": "O O O O O O Si O Si Si Si O O O O O Si Si Si O O O O O O Si Si Si O O O Si O O O O Si O O O O Si O O O O Si Si O O Si Si O O Si O O O O O Si Si Si Si O O O Si O O O Si O O Hf O O Hf Hf Hf O O O Hf O O O O Hf O O O Hf O O Hf O O O O Hf O Hf O O Hf O O O O O O Hf Hf Hf O Hf Hf O O O Hf Hf O Hf O O O Hf O Hf O O O O O O O O Hf Hf O O Hf P O O O O P O P O Al O O O P P Al O P O O O O O O O O", "tags": "01000110010010111010110110011101111010000110111101110000110000011010101022221112112112212212212122211122122221112211111112221112121121212122221111111111111111111111111111", "positions_angstrom": [[2.609, 7.785, 8.245], [6.282, 7.844, 11.779], [5.663, 5.964, 8.462], [4.306, 8.141, 6.296], [8.296, 1.01, 6.133], [7.306, 10.193, 10.017], [8.662, 2.95, 11.088], [8.242, 5.737, 7.456], [5.286, 4.387, 8.395], [9.473, 5.315, 12.732], [10.488, 8.053, 6.41], [6.395, 3.799, 7.386], [3.033, 0.965, 16.136], [2.153, 3.563, 5.676], [4.954, 3.835, 9.859], [1.522, 9.926, 8.996], [1.885, 5.001, 11.566], [8.825, 5.439, 5.97], [1.304, 8.317, 9.026], [3.838, 4.085, 7.733], [8.916, 1.436, 11.456], [1.774, 8.013, 13.369], [0.274, 1.742, 5.966], [7.127, 2.965, 10.636], [5.289, 10.168, 12.898], [6.728, 1.001, 6.463], [0.624, 3.317, 6.21], [4.217, 10.444, 11.77], [6.368, 5.295, 11.545], [9.555, 3.578, 9.886], [6.477, 1.127, 8.091], [5.92, 0.12, 9.262], [0.523, 5.434, 12.312], [4.887, 0.566, 10.411], [5.098, 3.121, 12.376], [6.797, 8.0, 7.48], [0.575, 3.402, 9.353], [1.538, 8.068, 5.892], [9.853, 0.628, 8.161], [2.889, 5.972, 6.221], [6.051, 10.086, 6.039], [2.343, 7.838, 11.785], [0.971, 1.867, 9.759], [4.785, 4.361, 5.316], [3.223, 1.168, 12.21], [2.546, 3.747, 12.314], [3.609, 2.634, 12.741], [0.322, 0.408, 9.428], [9.567, 6.902, 5.672], [1.54, 4.499, 10.059], [8.505, 10.393, 11.142], [7.206, 6.669, 11.298], [9.976, 4.324, 5.641], [4.895, 9.647, 8.361], [7.15, 6.618, 8.274], [6.222, 2.207, 5.479], [3.324, 9.08, 11.51], [1.232, 7.836, 10.576], [7.487, 4.775, 5.207], [0.604, 3.731, 7.765], [3.409, 4.463, 6.199], [5.507, 8.925, 7.042], [6.265, 3.812, 5.765], [5.886, 3.825, 11.169], [2.883, 6.296, 11.685], [0.049, 7.833, 8.062], [8.894, 3.858, 12.386], [2.859, 7.511, 6.661], [8.616, 6.508, 12.095], [9.984, 9.557, 6.061], [9.951, 10.002, 10.459], [9.77, 0.587, 6.554], [8.912, 3.636, 22.779], [1.919, 8.887, 22.786], [7.162, 10.3, 23.264], [3.662, 1.241, 24.793], [6.854, 7.686, 17.507], [1.859, 4.361, 20.52], [1.549, 8.087, 20.672], [5.414, 2.388, 24.367], [1.876, 8.907, 15.781], [4.407, 8.892, 16.959], [3.668, 8.932, 24.744], [8.216, 2.647, 20.942], [1.077, 6.62, 15.377], [1.916, 6.165, 22.976], [7.165, 6.491, 24.788], [10.166, 7.677, 20.556], [7.164, 5.05, 23.263], [1.915, 3.637, 22.781], [5.219, 6.428, 20.173], [5.417, 3.634, 22.78], [3.664, 10.3, 23.267], [9.009, 1.136, 19.84], [8.914, 8.885, 22.782], [5.377, 7.499, 15.915], [0.166, 6.491, 24.79], [5.413, 0.913, 22.978], [7.165, 1.242, 24.789], [6.759, 0.638, 15.594], [9.767, 5.906, 16.074], [0.241, 4.508, 17.19], [8.913, 2.388, 24.364], [3.666, 3.682, 24.738], [3.391, 0.97, 18.817], [1.916, 7.636, 24.368], [1.915, 0.914, 22.978], [0.164, 1.242, 24.791], [3.666, 6.489, 24.789], [3.733, 4.414, 21.125], [8.986, 6.58, 18.361], [2.143, 6.403, 20.094], [0.164, 10.302, 23.267], [3.665, 5.05, 23.262], [8.925, 9.466, 20.482], [9.091, 7.824, 16.326], [5.533, 4.504, 20.262], [2.866, 9.876, 17.28], [7.372, 4.838, 21.123], [0.049, 5.063, 21.177], [5.21, 9.279, 19.479], [5.415, 7.637, 24.364], [1.914, 2.388, 24.366], [0.164, 8.933, 24.742], [5.87, 8.117, 20.824], [3.664, 0.169, 21.21], [6.303, 2.414, 20.474], [8.914, 0.912, 22.976], [1.983, 0.72, 20.295], [5.413, 8.885, 22.779], [5.209, 0.707, 19.685], [1.152, 1.697, 14.544], [5.415, 6.162, 22.974], [8.716, 9.108, 18.497], [7.162, 8.933, 24.739], [2.218, 3.292, 16.231], [7.164, 3.684, 24.74], [8.979, 3.682, 19.457], [0.162, 3.684, 24.737], [0.164, 5.052, 23.264], [8.915, 7.637, 24.367], [8.915, 6.164, 22.976], [0.325, 10.13, 21.136], [8.978, 5.962, 20.27], [6.893, 1.57, 16.696], [7.752, 7.604, 20.607], [6.124, 1.182, 18.002], [5.578, 5.438, 16.159], [7.71, 6.842, 9.751], [8.341, 7.87, 17.654], [6.105, 4.383, 18.358], [2.402, 2.014, 15.215], [9.34, 5.412, 14.327], [6.601, 9.032, 13.024], [0.593, 2.173, 17.87], [3.52, 7.175, 14.983], [7.968, 4.865, 16.669], [6.523, 4.478, 16.854], [1.323, 3.484, 17.467], [9.402, 2.228, 18.444], [8.144, 9.657, 12.492], [2.078, 7.666, 14.873], [1.213, 2.461, 20.496], [2.249, 3.999, 18.557], [3.585, 2.576, 14.387], [7.118, 10.15, 21.146], [1.877, 9.356, 19.136], [6.438, 8.161, 14.55], [6.267, 3.032, 16.29], [8.334, 1.922, 17.148]]}, "structure_after_r2SCAN": {"cell_angstrom": [10.5, 10.5, 30.0], "elements": "O O O O O O Si O Si Si Si O O O O O Si Si Si O O O O O O Si Si Si O O O Si O O O O Si O O O O Si O O O O Si Si O O Si Si O O Si O O O O O Si Si Si Si O O O Si O O O Si O O Hf O O Hf Hf Hf O O O Hf O O O O Hf O O O Hf O O Hf O O O O Hf O Hf O O Hf O O O O O O Hf Hf Hf O Hf Hf O O O Hf Hf O Hf O O O Hf O Hf O O O O O O O O Hf Hf O O Hf P O O O O P O P O Al O O O P P Al O P O O O O O O O O", "tags": "01000110010010111010110110011101111010000110111101110000110000011010101022221112112112212212212122211122122221112211111112221112121121212122221111111111111111111111111111", "positions_angstrom": [[2.609, 7.785, 8.245], [6.326, 7.897, 11.835], [5.663, 5.964, 8.462], [4.306, 8.141, 6.296], [8.296, 1.01, 6.133], [7.301, 10.215, 10.047], [8.715, 3.029, 11.104], [8.242, 5.737, 7.456], [5.286, 4.387, 8.395], [9.542, 5.38, 12.691], [10.488, 8.053, 6.41], [6.395, 3.799, 7.386], [3.064, 1.135, 16.095], [2.153, 3.563, 5.676], [4.96, 3.856, 9.876], [1.531, 9.94, 8.972], [1.955, 5.047, 11.515], [8.825, 5.439, 5.97], [1.308, 8.334, 9.003], [3.838, 4.085, 7.733], [8.892, 1.505, 11.462], [1.927, 8.059, 13.38], [0.274, 1.742, 5.966], [7.205, 3.129, 10.594], [5.344, 10.234, 12.916], [6.728, 1.001, 6.463], [0.624, 3.317, 6.21], [4.268, 10.507, 11.784], [6.344, 5.367, 11.594], [9.65, 3.651, 9.946], [6.477, 1.127, 8.091], [5.921, 0.126, 9.253], [0.589, 5.478, 12.265], [4.9, 0.613, 10.411], [5.19, 3.134, 12.372], [6.797, 8.0, 7.48], [0.635, 3.428, 9.344], [1.538, 8.068, 5.892], [9.853, 0.628, 8.161], [2.889, 5.972, 6.221], [6.051, 10.086, 6.039], [2.418, 7.888, 11.739], [1.007, 1.886, 9.747], [4.785, 4.361, 5.316], [3.28, 1.221, 12.294], [2.624, 3.814, 12.297], [3.688, 2.71, 12.732], [0.346, 0.436, 9.403], [9.567, 6.902, 5.672], [1.632, 4.521, 10.024], [8.53, 10.455, 11.13], [7.213, 6.712, 11.304], [9.976, 4.324, 5.641], [4.895, 9.647, 8.361], [7.15, 6.618, 8.274], [6.222, 2.207, 5.479], [3.385, 9.143, 11.513], [1.269, 7.893, 10.582], [7.487, 4.775, 5.207], [0.604, 3.731, 7.765], [3.409, 4.463, 6.199], [5.507, 8.925, 7.042], [6.265, 3.812, 5.765], [5.924, 3.895, 11.155], [2.948, 6.346, 11.651], [0.049, 7.833, 8.062], [8.948, 3.91, 12.437], [2.859, 7.511, 6.661], [8.645, 6.543, 12.074], [9.984, 9.557, 6.061], [9.98, 10.072, 10.472], [9.77, 0.587, 6.554], [9.275, 3.997, 22.868], [2.282, 9.248, 22.874], [7.525, 10.662, 23.353], [4.025, 1.602, 24.882], [7.135, 7.96, 17.534], [2.221, 4.806, 20.593], [1.91, 8.555, 20.737], [5.777, 2.749, 24.456], [2.036, 9.002, 15.771], [4.579, 9.125, 17.021], [4.03, 9.293, 24.833], [8.562, 2.978, 21.011], [1.332, 6.685, 15.415], [2.278, 6.526, 23.065], [7.528, 6.852, 24.877], [10.542, 8.047, 20.618], [7.527, 5.411, 23.352], [2.278, 3.998, 22.87], [5.649, 6.777, 20.243], [5.78, 3.995, 22.869], [4.026, 10.661, 23.356], [9.35, 1.478, 19.891], [9.277, 9.246, 22.871], [5.58, 7.736, 15.976], [0.528, 6.852, 24.879], [5.776, 1.274, 23.067], [7.527, 1.603, 24.878], [7.132, 0.911, 15.66], [9.974, 6.067, 16.006], [0.369, 4.528, 17.039], [9.276, 2.749, 24.453], [4.028, 4.044, 24.827], [3.786, 1.367, 18.855], [2.279, 7.997, 24.457], [2.277, 1.276, 23.066], [0.526, 1.604, 24.88], [4.029, 6.85, 24.878], [4.1, 4.807, 21.208], [9.22, 6.852, 18.5], [2.585, 6.877, 20.271], [0.527, 10.663, 23.356], [4.027, 5.411, 23.351], [9.282, 9.811, 20.516], [9.406, 8.016, 16.402], [5.895, 4.851, 20.343], [2.982, 10.038, 17.192], [7.732, 5.172, 21.221], [0.417, 5.442, 21.27], [5.632, 9.624, 19.509], [5.778, 7.998, 24.453], [2.277, 2.749, 24.455], [0.526, 9.294, 24.831], [6.222, 8.49, 20.894], [3.934, 0.406, 21.255], [6.65, 2.752, 20.557], [9.277, 1.273, 23.065], [2.348, 1.117, 20.232], [5.775, 9.246, 22.868], [5.57, 1.049, 19.682], [1.157, 2.29, 14.831], [5.778, 6.523, 23.063], [9.004, 9.359, 18.554], [7.525, 9.295, 24.828], [2.665, 3.513, 16.477], [7.527, 4.045, 24.829], [9.336, 4.01, 19.55], [0.524, 4.045, 24.826], [0.527, 5.413, 23.352], [9.278, 7.998, 24.456], [9.278, 6.525, 23.065], [0.678, 10.514, 21.21], [9.32, 6.348, 20.398], [7.273, 1.877, 16.728], [8.106, 7.968, 20.766], [6.551, 1.496, 18.068], [5.766, 5.678, 16.253], [7.692, 6.859, 9.76], [8.621, 8.111, 17.704], [6.361, 4.632, 18.433], [2.527, 2.341, 15.312], [9.475, 5.581, 14.302], [6.68, 9.125, 13.005], [0.99, 2.431, 18.097], [3.747, 7.351, 15.012], [8.18, 5.194, 16.754], [6.75, 4.751, 16.922], [1.581, 3.77, 17.537], [9.738, 2.586, 18.49], [8.22, 9.732, 12.504], [2.286, 7.756, 14.86], [1.727, 2.877, 20.605], [2.298, 4.598, 18.599], [3.674, 2.774, 14.395], [7.497, 10.502, 21.246], [2.119, 9.744, 19.109], [6.625, 8.356, 14.605], [6.566, 3.302, 16.34], [8.701, 2.288, 17.17]]}, "run_times": ["melt and quench of 2 cells with the learned potential PET-MAD, 64 runs (170 atoms): 2,314 to 6,516 s each on 4 vCPUs (AMD EPYC, Intel Xeon).", "r²SCAN relaxation, 128 runs (170 atoms): 113 to 1,440 s each on 16 vCPUs (AMD EPYC, Intel Xeon).", "HSE06 single point, 3 runs (170 atoms): 576 to 967 s each on 16 vCPUs (AMD EPYC, Intel Xeon)."]}